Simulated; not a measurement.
{"formula": "Hf2CuGa3", "space_group": "R-3m", "property": "orbital make-up of the electronic states", "method": {"name": "r²SCAN, with Löwdin's projections of the states", "program": "our DFT code", "known_error": "In our tests on 61 crystals, our DFT code and VASP agreed within 0.05 eV on a centre and 1 point on a share nine times in ten, but another choice of orbitals often changes a share by 10 to 60% of itself, and typically moves a centre by 0.1 eV, or by 0.3 for an early metal's d and 0.7 for a metal's p."}, "notes": ["Our DFT code projects the states on free atoms' orbitals, made orthogonal by Löwdin's method, and our own script averages over energy, so counts and shares are approximate.", "A shell's centre is the mean energy of the middle 80% of its filled states, over all its element's atoms, and its marks are the means around their 10% and 90% points. Its count includes its share of the bonds, so a formally empty shell has one too.", "Energies are from the Fermi level, and states are counted down to −12 eV, or −17 for Hf 5d, Ga 4s and Ga 4p. A shell may have gaps between its marks, so its centre is a mean and needn't be a level. Weight in a distant band can pull a mark far out, and the centre too.", "Densities of states are of both spins, and are converged to about 5%, except beside narrow peaks and in dips. Those at the Fermi level are averaged over about 0.1 eV, so beside a steep edge they take in its tail.", "The rest of the states lies in shells that aren't named, such as most elements' outer s, or in no orbital, as between the atoms. Most metals' empty p shells aren't projected on, so their neighbours' counts and shares take in part of that weight.", "These states are calculated without spin–orbit coupling, which would split Hf 5d."], "values": {"filled_shells": {"Hf 5d": {"electrons_per_atom": 3.1, "centre_eV": -1.92, "lower_mark_eV": -6.1, "upper_mark_eV": -0.3}, "Cu 3d": {"electrons_per_atom": 9.6, "centre_eV": -3.54, "lower_mark_eV": -4.4, "upper_mark_eV": -2.3}, "Ga 4s": {"electrons_per_atom": 1.0, "centre_eV": -7.3, "lower_mark_eV": -10.5, "upper_mark_eV": -2.5}, "Ga 4p": {"electrons_per_atom": 2.4, "centre_eV": -3.87, "lower_mark_eV": -8.6, "upper_mark_eV": -0.9}}, "states_at_the_fermi_level_per_eV_per_atom": 0.51, "mean_states_per_eV_per_atom_in_ranges_from_the_fermi_level": {"−1.5 to 0 eV": 0.59, "−0.3 to 0 eV": 0.58, "0 to 0.3 eV": 0.46, "0 to 1.5 eV": 0.31}, "shares_at_the_fermi_level_percent": {"Hf 5d": 71, "Ga 4p": 14, "Cu 3d": 5, "Ga 4s": 1, "the rest": 8}, "states_at_the_fermi_level_per_eV_per_atom_of_its_element": {"Hf 5d": 1.09, "Cu 3d": 0.15, "Ga 4s": 0.015, "Ga 4p": 0.15}}, "structure": {"cell": {"a": 5.194, "c": 12.318}, "sites": [["Hf", "6c", 0, 0, 0.3747], ["Cu", "3a", 0, 0, 0], ["Ga", "9d", 0.5, 0, 0.5]], "relaxed_in": "r²SCAN", "starting_structure": "a guess, made by putting other elements into another crystal's structure, and relaxing or resizing it with learned potentials"}, "ground_state": {"method": "r²SCAN", "program": "our DFT code", "energy_above_hull_meV_per_atom": 40, "magnetic_order": "none"}, "notes_on_the_results": {"notes": ["Within 1.5 eV of the Fermi level the density of states, per eV and atom and averaged over about 0.1 eV, is highest (0.82) at −0.40 eV. It stays above half of that from −2.98 to +0.28 eV, which reaches beyond those 1.5 eV. Within 1.5 eV of the Fermi level it is lowest (0.031) at +0.95 eV.", "The remaining notes are on the crystal's structure and ground state.", "The crystal lies 40 meV per atom above another structure of this formula, one from the Materials Project in space group Cm."]}, "run_times": {"this_property": ["Our DFT code, r²SCAN single point with density of states (6 atoms, 9×9×9 k-mesh, 16×16×16 k-mesh for the density of states): 20 s on 16 vCPUs (Intel Xeon)."]}}